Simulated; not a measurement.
{"formula": "Ba3Ge2B6O16", "space_group": "P-1", "property": "band gap under pressure", "method": {"name": "r²SCAN, from cells of slightly less and more volume with the shape and atoms relaxed, at 0 K", "program": "dft", "known_error": "In our tests of r²SCAN on nine mostly stiff crystals without moments, the gap's dE/d ln V was on average 1.0 eV from the measured one and its dE/dP 7 meV per GPa, though a soft crystal's error per GPa can be many times that."}, "notes": ["The remaining notes are on the crystal's structure and ground state.", "The gap in r²SCAN is typically 20 to 30% too narrow, by our tests."], "structure": {"cell": {"a": 5.107, "b": 7.649, "c": 8.636, "alpha": 77.4, "beta": 77.34, "gamma": 88.23}, "sites": [["Ba", "1a", 0, 0, 0], ["Ba", "2i", 0.1185, 0.5788, 0.7406], ["Ge", "2i", 0.2708, 0.1696, 0.558], ["B", "2i", 0.3093, 0.7559, 0.2948], ["B", "2i", 0.4604, 0.3044, 0.9729], ["B", "2i", 0.4702, 0.0918, 0.2464], ["O", "2i", 0.0178, 0.7178, 0.3717], ["O", "2i", 0.1944, 0.3221, 0.9956], ["O", "2i", 0.2673, 0.1765, 0.3556], ["O", "2i", 0.2899, 0.9555, 0.6783], ["O", "2i", 0.3668, 0.9392, 0.2034], ["O", "2i", 0.3707, 0.6333, 0.1805], ["O", "2i", 0.4129, 0.7749, 0.9027], ["O", "2i", 0.4604, 0.7031, 0.4261]], "relaxed_in": "r²SCAN", "starting_structure": "a measured one from the Crystallography Open Database"}, "values": {"gap_slope_with_pressure_meV_per_GPa": 38.4, "gap_slope_with_log_volume_eV": -3.03, "least_direct_gap_slope_with_log_volume_eV": -2.56, "hydrostatic_bulk_modulus_GPa": 78.8}, "ground_state": {"method": "r²SCAN", "program": "dft", "energy_above_hull_meV_per_atom": 0, "band_gap_eV": 5.08, "magnetic_order": "none"}, "notes_on_the_results": {"notes": ["With 2% less and more volume (steps of 0.02 in ln V), and the shape and atoms relaxed, the pressure changes by +1.66 and −1.49 GPa, which is a bulk modulus of 78.8 GPa. Each 1% of volume changes a by 0.24%, b by 0.49% and c by 0.27%, and the angles too.", "The r²SCAN gap changes by +59 meV when squeezed and by −62 meV when stretched, so dE/d ln V is −3.03 eV and dE/dP is 38.4 meV per GPa.", "The least direct gap changes by +48 meV when squeezed and by −54 meV when stretched, so its dE/d ln V is −2.56 eV and its dE/dP is 32.4 meV per GPa."]}, "run_times": {"this_property": ["r²SCAN relaxation in a fixed cell, 9 runs (27 atoms, 128 k-points): from 31 s (4 steps) to 51 s (7 steps) on 16 vCPUs (AMD EPYC), summing to 6.5 min.", "r²SCAN single point with band energies, 3 runs (27 atoms, 36 k-points, bands at 67 k-points): 12 to 18 s each on 16 vCPUs (AMD EPYC), summing to 45 s.", "Together these used 1.9 vCPU-hours."]}}